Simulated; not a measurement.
{"formula": "LiCdAs", "space_group": "F-43m", "property": "phonon spectrum", "method": {"name": "harmonic phonons by finite displacements in r²SCAN", "program": "The DFT code for the forces and phonopy 4.13 for the interpolation, with our own scripts for the force constants and sums", "known_error": "In our tests of r²SCAN on insulators without moments, the highest optical frequency at Γ, without any longitudinal shift, was typically 1.3% from the measured one (91 crystals) and the entropy at 298 K 1.2% (62), with nine in ten within about 6 and 4%, but one soft polar mode was 30% too low."}, "notes": ["The force constants are from frozen waves at 8 distinct wavevectors, on a superlattice that is at least 17 Å across.", "The LO–TO splitting is from Born charges and ε∞ found by perturbation theory with r²SCAN.", "The optical frequencies at Γ are without the shift of the longitudinal modes.", "The sums over the modes are given whether or not the crystal survives to each temperature, and leave out anharmonicity and thermal expansion.", "An instability between the calculated wavevectors could be missed, as could a weak one to a uniform strain.", "The Debye temperature is that of a Debye spectrum with the same mean frequency, and can lie far from the usual one, which rests on the sound waves.", "The dispersion's lines are in the reciprocal axes of the conventional cell, and run from Γ up to the wave that doubles the primitive cell. A point with * is interpolated, which is least sure for the lowest branches, and can make a real mode imaginary. At ζ = 0 the longitudinal modes have their shift for that direction."], "caution": "The crystal's structure or ground state is in some doubt; see the notes after the results.", "values": {"has_imaginary_modes": false, "highest_frequency_cm-1": 309, "optical_frequencies_at_gamma_cm-1": [153, 153, 153, 264, 264, 264], "highest_longitudinal_frequency_at_gamma_cm-1": 294, "frequencies_at_zone_boundary_cm-1": {"L": [54, 54, 109, 158, 158, 179, 262, 262, 300], "X": [64, 64, 102, 156, 156, 176, 263, 263, 309]}, "dispersion_cm-1": {"(ζ, 0, 0)": {"ζ = 0": [0, 0, 0, 153, 153, 177, 264, 264, 294], "ζ = 1/4*": [32, 32, 55, 154, 154, 175, 263, 263, 296], "ζ = 1/2": [52, 52, 92, 158, 158, 172, 260, 260, 301], "ζ = 3/4*": [61, 61, 103, 159, 159, 173, 261, 261, 307], "ζ = 1": [64, 64, 102, 156, 156, 176, 263, 263, 309]}, "(ζ, ζ, 0)": {"ζ = 0": [0, 0, 0, 153, 153, 177, 264, 264, 294], "ζ = 1/4*": [40, 45, 72, 155, 157, 173, 262, 265, 294], "ζ = 1/2": [62, 66, 101, 156, 163, 176, 260, 265, 289], "ζ = 3/4*": [66, 70, 103, 157, 160, 182, 262, 262, 295], "ζ = 1": [64, 64, 102, 156, 156, 176, 263, 263, 309]}, "(ζ, ζ, ζ)": {"ζ = 0": [0, 0, 0, 153, 153, 177, 264, 264, 294], "ζ = 1/8*": [26, 26, 51, 154, 154, 176, 263, 263, 295], "ζ = 1/4": [44, 44, 88, 156, 156, 173, 262, 262, 299], "ζ = 3/8*": [52, 52, 104, 158, 158, 176, 262, 262, 300], "ζ = 1/2": [54, 54, 109, 158, 158, 179, 262, 262, 300]}}, "density_of_states": {"bin_width_cm-1": 20, "percent_of_modes": [0, 1, 7, 15, 2, 8, 0, 17, 14, 2, 0, 0, 3, 19, 10, 1]}, "mean_frequency_cm-1": 170, "mean_frequency_by_element_cm-1": {"Li": 265, "Cd": 96, "As": 150}, "debye_temperature_of_the_mean_frequency_K": 327, "widest_gap_cm-1": 76, "branch_groups": [{"branches": 3, "range_cm-1": [0, 109], "kinetic_energy_percent": {"Cd": 79, "As": 19}}, {"branches": 2, "range_cm-1": [153, 163], "kinetic_energy_percent": {"As": 74, "Cd": 21}}, {"branches": 1, "range_cm-1": [170, 183], "kinetic_energy_percent": {"As": 82, "Cd": 14}}, {"branches": 2, "range_cm-1": [259, 270], "kinetic_energy_percent": {"Li": 94}}, {"branches": 1, "range_cm-1": [286, 309], "kinetic_energy_percent": {"Li": 93}}], "zero_point_energy_meV_per_atom": 31.7, "vibrational_free_energy_meV_per_atom": {"50 K": 31, "100 K": 27, "200 K": 7, "298 K": -24, "600 K": -161, "1000 K": -401}, "vibrational_entropy_J_per_K_mol_atoms": {"50 K": 4.4, "100 K": 12.3, "200 K": 25.4, "298 K": 34.4, "600 K": 51.2, "1000 K": 63.8}, "isochoric_heat_capacity_J_per_K_mol_atoms": {"50 K": 7.7, "100 K": 15.5, "200 K": 21.6, "298 K": 23.3, "600 K": 24.5, "1000 K": 24.8}, "isochoric_specific_heat_at_298_K_J_per_g_K": 0.36, "mean_on_site_force_constant_N_per_m": {"Li": 29, "Cd": 75, "As": 110}, "rms_displacement_along_one_axis_at_298_K_Å": {"Li": 0.144, "Cd": 0.111, "As": 0.094}, "rms_displacement_along_one_axis_at_0_K_Å": {"Li": 0.098, "Cd": 0.044, "As": 0.043}}, "structure": {"cell": {"a": 6.278}, "sites": [["Li", "4a", 0, 0, 0], ["Cd", "4b", 0.5, 0.5, 0.5], ["As", "4c", 0.25, 0.25, 0.25]], "relaxed_in": "r²SCAN", "starting_structure": "a calculated one from the Materials Project"}, "ground_state": {"method": "r²SCAN", "program": "dft", "energy_above_hull_meV_per_atom": 0, "magnetic_order": "none"}, "notes_on_the_results": {"notes": ["The zone's boundary is listed only where a wave doubles the cell. The softest mode there has 67% of its kinetic energy on Cd and 32% on As, and moves the atoms mostly across the wavevector. Cd moves furthest.", "The remaining notes are on the crystal's structure and ground state.", "Learned potentials relaxed some other structures of this formula and put them higher, and DFT didn't calculate them, so one may still be lower.", "In r²SCAN, a gap as narrow as this crystal's is often half the real one, or less."]}, "run_times": {"this_property": ["r²SCAN single point, 3 runs (3 atoms, 1,024 k-points): 6 to 25 s each on 4 vCPUs (AMD EPYC), summing to 55 s.", "r²SCAN single point, 21 runs: from 8 s (6 atoms, 512 k-points) to 30 s (12 atoms, 256 k-points) on 16 vCPUs (AMD EPYC), summing to 7.0 min.", "r²SCAN DFPT permittivity and Born charges with their ground state (3 atoms, 9×9×9 k-mesh, further k-points of its own for the field's response): 16 s on 4 vCPUs (AMD EPYC).", "phonopy, phonon spectrum and thermal properties from given force constants (3 atoms): 1 s on 4 vCPUs (AMD EPYC).", "phonopy, phonon density of states from given force constants (3 atoms): 2 s on 4 vCPUs (AMD EPYC).", "phonopy, phonon dispersion from given force constants (3 atoms): 2 s on 4 vCPUs (AMD EPYC).", "Together these used 2.0 vCPU-hours."]}}